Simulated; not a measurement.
{"formula": "TlInF2", "space_group": "P4mm", "property": "refractive index and optical absorption", "method": {"name": "r²SCAN with spin–orbit coupling, by independent particles, with the shift that would give HSE06's gap without the coupling, and without excitons, local fields or phonons", "program": "dft", "known_error": "In our tests it missed 15 measured gaps of compounds of Tl, Pb or Bi by 0.4 eV on average, mostly too low, and eight refractive indices were 4% too high."}, "notes": ["Each transition is smeared by 0.1 eV, which limits how well an onset is placed.", "In our tests on five halides of Tl or Pb, HSE06's gap with the coupling was 0.4 to 1.0 eV narrower than the measured one.", "The remaining notes are on the crystal's structure and ground state.", "Without spin–orbit coupling, the gap in r²SCAN+rVV10 of a halide of Tl or Pb is typically about 10% too narrow.", "With spin–orbit coupling a gap in r²SCAN+rVV10 is usually too narrow, so it needn't be nearer the real one than the gap without."], "caution": "Some of these results are doubtful; see the notes after them.", "values": {"refractive_index_at_long_wavelengths": 2.6, "electronic_permittivity": 6.74, "refractive_index_at_589_nm": 2.98, "refractive_index_at_589_nm_by_polarisation": {"across c": 3.2, "along c": 2.52}, "birefringence_at_long_wavelengths": 0.458, "birefringence_at_589_nm": 0.678, "abbe_number": null, "onset_of_direct_absorption_at_1_per_μm_eV": 1.27, "onset_above_band_gap_eV": 0.82, "onset_of_direct_absorption_at_10_per_μm_eV": 2.34, "direct_absorption_at_589_nm_per_μm": 7.8, "efficiency_of_an_ideal_solar_cell_0.5_μm_thick_by_direct_absorption_percent": 6.3}, "structure": {"cell": {"a": 3.962, "c": 5.141}, "sites": [["Tl", "1a", 0, 0, 0], ["In", "1b", 0.5, 0.5, 0.4302], ["F", "2c", 0.5, 0, 0.6601]], "relaxed_in": "r²SCAN+rVV10", "starting_structure": "a calculated one from the Alexandria database"}, "ground_state": {"method": "r²SCAN+rVV10", "program": "dft", "energy_above_hull_meV_per_atom": 44, "magnetic_order": "none"}, "notes_on_the_results": {"notes": ["Every transition is moved up by 0.21 eV, which without the coupling would make the least direct gap 1.56 eV, as in HSE06. The coupling narrows r²SCAN's least direct gap by 0.35 eV, to 0.99 eV, which the shift makes 1.21 eV. It narrows r²SCAN's band gap by 0.35 eV, and the same change turns the 0.81 eV in HSE06 into 0.45 eV.", "Some polarisation reaches 1 per μm at 1.24 eV, and at 2.61 eV all of them do, a spread of 1.37 eV. By axis, it is first reached at 1.24 eV across c and 2.61 eV along c.", "Up to 8 eV, the mean ε₂, smoothed by 0.1 eV, has peaks of 13 at 3.3 eV and 5.1 at 5.5 eV.", "Light of 589 nm lies above the direct gap, so the index there is the real part of a complex one, which we haven't tested and which can change fast with the wavelength. The mean index rises by 0.2351 from 656 to 486 nm, for an Abbe number of 8.4, which doesn't count, since the crystal absorbs at or near those wavelengths.", "Sunlight (AM1.5G) offers 66.8 mA/cm² above the band gap of 0.45 eV, of which a film 500 nm thick on a mirror, with no reflection at its front, absorbs 36.4 by direct transitions. With only the radiative loss of a perfect absorber with that gap, a film's efficiency would be 6.3%. With so indirect a gap a real film also absorbs with a phonon's help, as silicon does, and could be far more efficient.", "Without the coupling, by the same functional and shift, absorption would reach 1 per μm at 1.56 eV, which is 0.75 eV above its band gap of 0.81 eV; the spread between polarisations would be 1.34 eV; at 589 nm the absorption would be 6.7 per μm and the index 2.90; a film's efficiency would be 12.2%.", "Local fields would lower the index and the absorption most for light polarised perpendicular to its layers. In our tests on four layered semiconductors, that index less the one within the layers was 0.2 to 0.6 too high, so a large birefringence may be half the real one, and a small one many times too small or of the wrong sign. The coupling could be strong enough here to have inverted the bands, which this crystal's symmetry wouldn't show. If it has, this isn't an ordinary insulator's spectrum."]}, "run_times": {"this_property": ["r²SCAN single point, 2 runs (4 atoms): 5 s (96 k-points) and 8 s (490 k-points) on 4 vCPUs (Intel Xeon).", "r²SCAN single point with band energies, 2 runs (4 atoms, 256 k-points): 8 s (bands at 6 k-points) and 12 s (bands at 158 k-points) on 4 vCPUs (Intel Xeon).", "HSE06 single point (4 atoms, 216 k-points): 14 s on 16 vCPUs (Intel Xeon).", "r²SCAN+SOC single point with band energies (4 atoms, 192 k-points, with a search for the band edges over many further k-points): 5 s on 16 vCPUs (AMD EPYC).", "r²SCAN+SOC ground state and band symmetries (4 atoms, 384 k-points): 18 s on 16 vCPUs (Intel Xeon).", "r²SCAN+SOC single point with independent-particle optics (4 atoms, 567 k-points, 70,875-point k-mesh for the optics, 74 bands): 11 min on 16 vCPUs (Intel Xeon).", "r²SCAN single point with independent-particle optics (4 atoms, 567 k-points, 70,875-point k-mesh for the optics, 37 bands): 2.0 min on 16 vCPUs (Intel Xeon).", "r²SCAN single point with independent-particle optics (4 atoms, 392 k-points, 196-point k-mesh for the optics, 37 bands, k·p interpolation between the k-points): 23 s on 4 vCPUs (Intel Xeon).", "Together these used 3.6 vCPU-hours."]}}